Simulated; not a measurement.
{"formula": "VS2", "space_group": "Fmm2", "property": "phonon spectrum", "method": {"name": "harmonic phonons by finite displacements in r²SCAN+rVV10", "program": "Our DFT code for the forces and phonopy 4.13 for the interpolation, with our own scripts for the force constants and sums", "known_error": "In our tests of r²SCAN, 11 of 136 crystals with a measured structure had an imaginary mode, and in 7 crystals whose lowest mode was at 20i to 73i cm⁻¹, VASP's lay within 9 cm⁻¹ of it."}, "notes": ["The force constants are from frozen waves at 10 distinct wavevectors, on a superlattice that is at least 10 Å across. The softest waves were calculated again with more k-points.", "The band gap in r²SCAN+rVV10 is too small for Born charges, so the LO–TO splitting is left out near Γ, and the top of each band of modes may be too low. So may the highest frequency, and any gap between the bands may be too wide or not be real.", "The zone's boundary is listed only where a wave doubles the cell.", "The dispersion's lines are in the reciprocal axes of the conventional cell, and run from Γ up to the wave that doubles the primitive cell. A point with * is interpolated, which is least sure for the lowest branches, and can make a real mode imaginary. Without the LO–TO splitting, its longitudinal modes may be too low at ζ = 0, and any interpolated point is less sure.", "A negative frequency is an imaginary one.", "Wavevectors q are in the reciprocal axes of the conventional cell. After ≡ comes the shortest equivalent one.", "The remaining notes are on the crystal's structure and ground state.", "r²SCAN+rVV10 can choose the wrong magnetic order, or give one to a crystal that really has none."], "caution": "Some of these results are doubtful; see the notes after them.", "values": {"has_imaginary_modes": true, "most_imaginary_frequency_cm-1": -23, "most_imaginary_at": "q = (0, 1, 0)", "highest_frequency_cm-1": 447, "optical_frequencies_at_gamma_cm-1": [206, 217, 358, 358, 393, 444], "frequencies_at_zone_boundary_cm-1": {"q = (0, 1, 0)": [-23, 42, 58, 208, 209, 358, 359, 385, 447], "q = (0, 0, 1)": [148, 171, 253, 271, 290, 320, 342, 346, 423], "q = (1/2, 1/2, 1/2)": [156, 170, 246, 268, 296, 322, 343, 346, 419], "q = (1, 0, 0) ≡ (0, 1, 1)": [159, 177, 248, 262, 300, 320, 344, 348, 417]}, "dispersion_cm-1": {"(ζ, 0, 0)": {"ζ = 0": [0, 0, 0, 206, 217, 358, 358, 393, 444], "ζ = 1/4*": [77, 113, 172, 226, 257, 329, 359, 403, 411], "ζ = 1/2*": [152, 205, 240, 272, 289, 304, 333, 360, 408], "ζ = 3/4*": [163, 217, 250, 288, 290, 299, 320, 362, 403], "ζ = 1": [159, 177, 248, 262, 300, 320, 344, 348, 417]}, "(0, ζ, 0)": {"ζ = 0": [0, 0, 0, 206, 217, 358, 358, 393, 444], "ζ = 1/4*": [-9, 16, 22, 206, 216, 358, 358, 391, 444], "ζ = 1/2*": [-16, 29, 41, 207, 213, 358, 359, 389, 445], "ζ = 3/4*": [-21, 38, 54, 207, 210, 358, 359, 386, 446], "ζ = 1": [-23, 42, 58, 208, 209, 358, 359, 385, 447]}, "(0, 0, ζ)": {"ζ = 0": [0, 0, 0, 206, 217, 358, 358, 393, 444], "ζ = 1/4*": [24, 64, 105, 223, 227, 345, 358, 402, 430], "ζ = 1/2*": [75, 119, 196, 237, 267, 326, 356, 393, 415], "ζ = 3/4*": [124, 157, 249, 255, 294, 318, 350, 352, 421], "ζ = 1": [148, 171, 253, 271, 290, 320, 342, 346, 423]}}, "density_of_states": {"bin_width_cm-1": 25, "percent_of_modes": [0, 1, 2, 2, 3, 5, 7, 3, 5, 10, 8, 9, 9, 8, 12, 2, 12, 1], "percent_imaginary": "<0.1"}, "mean_frequency_cm-1": null, "zero_point_energy_meV_per_atom": null, "vibrational_entropy_J_per_K_mol_atoms": null, "isochoric_heat_capacity_J_per_K_mol_atoms": null}, "measured": ["Measured on VS2 (P-3m1): highest zone-centre phonon 390 cm⁻¹ (powder, 5 K, far-infrared absorption in a CsI pellet)."], "structure": {"cell": {"a": 3.181, "b": 12.305, "c": 5.487}, "sites": [["V", "4a", 0, 0, 0], ["S", "8c", 0, 0.1203, 0.3336]], "relaxed_in": "r²SCAN+rVV10", "starting_structure": "a calculated one from the Open Quantum Materials Database"}, "ground_state": {"method": "r²SCAN+rVV10", "program": "our DFT code", "energy_above_hull_meV_per_atom": 18, "magnetic_order": "antiferromagnetic"}, "notes_on_the_results": {"notes": ["With so small a gap the electrons are smeared by 0.15 eV, as a metal's are, which can put some of them across it.", "There are imaginary modes at 1 of the 10 wavevectors that were calculated. The lowest calculated mode is 23i cm⁻¹ at the zone-boundary point q = (0, 1, 0). It has 56% of its kinetic energy on S and 44% on V, and moves the atoms mostly along c. So the crystal would probably distort at 0 K, unless zero-point motion prevents it. Heat can make such a structure stable, which harmonic phonons can't show.", "The sums over the modes don't count as values, since they need every mode to be real. With every imaginary mode taken as a real one of the same size, the sums over the zone give a mean frequency of 275 cm⁻¹, a zero-point energy of 51.1 meV per atom, and at 298 K an entropy of 22.1 and a heat capacity of 21.3 J/(K·mol of atoms).", "The forces are those of its calculated antiferromagnetic order at 0 K.", "The remaining notes are on the crystal's structure and ground state.", "The crystal's relaxation moved far from the starting structure.", "Calculated moments can open a gap as narrow as this crystal's in one that is really a metal, as r²SCAN's do in TaSe₂, though a real gap may also be wider."]}, "run_times": {"this_property": ["Our DFT code, r²SCAN+rVV10 single point, 53 runs (spin-polarised): from 16 s (6 atoms, 1,296 k-points) to 2.8 min (36 atoms, 216 k-points) on 16 vCPUs, summing to 74 min.", "phonopy, phonon spectrum and thermal properties from given force constants (3 atoms): 2 s on 4 vCPUs (AMD EPYC).", "phonopy, phonon density of states from given force constants (3 atoms): 2 s on 4 vCPUs (AMD EPYC).", "phonopy, phonon dispersion from given force constants (3 atoms): 1 s on 4 vCPUs (AMD EPYC).", "Together these used 20 vCPU-hours."]}}